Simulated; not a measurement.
{"step": "SiCH3* → CH3* + Si*", "face": "TaSi₂(10-12)", "about": "Part of a network of reactions for the thermal atomic layer deposition of TaSi2 on itself. The slab was cut from the crystal at rev-vdW-DF2's lattice (a = 4.800, c = 6.586 Å), and is 7.6 Å thick, with its lowest 52% of atoms held and Si outermost. In rev-vdW-DF2 it had the lowest surface energy of 24 endings of 6 low-index faces that aren't polar, each in its smallest cell, at chemical potentials midway between those of the film's equilibria with its two neighbouring solids. In rev-vdW-DF2's tests of this slab with Cl, CO and an adatom, a finer k-mesh than the energies' moved an energy of adsorption by up to 0.009 eV (0.6%), a wider cell (where the site was the same) by 0.01 eV (0.7%), and more held layers by 0.06 eV (3.8%), where the percentages are of those energies' mean size.", "method": "Plane-wave PAW DFT in our DFT code. rev-vdW-DF2 made the structures and vibrations, from starts that learned potentials proposed, and r²SCAN+rVV10, optB88-vdW and RPBE are single points on those structures. optB88-vdW is close kin to rev-vdW-DF2, so their agreement shows little, and RPBE has no dispersion, so it binds large fragments too weakly. A star marks what is adsorbed. Each fragment is alone in its cell on a clean face, where a film that grows is crowded and rough. Energies are electronic, with no zero-point energy unless they say so. The slab is Ta27Si60, with its lowest 45 atoms held, in a cell of 1.53 nm² by 25 Å, with a dipole correction. Its k-mesh is 2×2 shifted for structures and 3×3 shifted for energies, which are extrapolated from a Gaussian smearing of 0.2 eV. Each energy had a search for lower electronic states. rev-vdW-DF2's also tested for a magnet, and the other methods have spin only where it found one. Wavenumbers are with the slab held still, so by the reduced mass the stretch of a bond to one of its atoms is too low, by up to about half where that atom is much the lighter. Reactants and products are each at their lowest found, and apart, from runs that aren't among those timed here. Atoms count as bonded within 1.22 times the sum of their covalent radii plus 0.1 Å, and hollows of different stacking aren't told apart.", "search": "The learned potential PET-MAD began 18 scans and 40 guesses with the bonds half made, and refined the lowest, which it also tried at 24 other places. Another learned potential climbed from 32 copies of the lowest tops. DFT tried 4 of the lowest paths, and a lower one may exist. Moves between sites and conformers are taken to be faster than the step. One calculator jumped between all these structures, which is the likely cause of any warning on its trajectory's energy.", "known_errors": ["Against 15 barriers of small molecules on Ru, Rh, Ir and NiAl, derived from measurements (three are those of functionals that match molecular beams, one of them RPBE), the mean absolute error was 0.41 eV (46% of the mean size) in rev-vdW-DF2, 0.50 (55%) in r²SCAN+rVV10, 0.35 (39%) in optB88-vdW and 0.16 (18%) in RPBE. On average rev-vdW-DF2 put the 7 from the gas 0.56 eV (77%) too low, the 5 splittings on the surface 0.29 eV (31%) too low and the 3 recombinations 0.28 eV (22%) too high. In rev-vdW-DF2, 29 differences between them of over 0.2 eV (0.87 on average) were 58% off, and 86% had the right sign. So rev-vdW-DF2 missed our pass mark (0.2 eV and 25%, with differences under 50% off and 85% right in sign). RPBE met it. Trends between faces are barely tested. No measured case had a halogen, a precursor or a large ligand, or was on Mo or a silicide.", "A random 162 steps were searched again on PET-MAD alone, about three times as hard and from another seed. In rev-vdW-DF2 its top was over 0.1 eV lower (about 14% of a typical barrier) in 24, and that much higher in 11. Only 10 of the lower ones were converged saddles that lead to the products, and those were at most 0.5 eV lower.", "As a test of the program alone, VASP made r²SCAN+rVV10 single points on the same structures for 1099 steps of smaller fragments without spin. Its barriers differed from our DFT code's by a mean 0.004 eV (0.6% of their mean size), and by at most 0.03."], "outcome": "The top is a saddle that was converged on DFT's forces, with a negative curvature along its mode. DFT relaxations from its two sides gave the structures before and after it. Those could stop at 0.05 eV/Å, so either may be a shelf and no true minimum.", "top_above_the_reactants_eV": {"rev-vdW-DF2": 1.6, "r²SCAN+rVV10": 1.75, "optB88-vdW": 1.59, "RPBE": 1.63, "range": "0.16 eV, 10% of their mean size (0.16 eV without RPBE)"}, "reaction_energy_eV": {"rev-vdW-DF2": 0.25, "r²SCAN+rVV10": 0.22, "optB88-vdW": 0.2, "RPBE": 0.36, "range": "0.16 eV, 62% of their mean size (0.05 eV without RPBE)", "signs": "agree"}, "rates": {"about": "By transition-state theory, at kT/h over the highest in free energy of the top and the two sides, with no tunnelling, diffusion or count of equivalent paths. Where two fragments meet, a constant is per site, and is to be multiplied by both coverages. The adsorbate's atoms vibrate harmonically on a rigid slab, with imaginary modes and those under 50 cm⁻¹ raised to that, which understates the entropy of what is loosely bound.", "°C": [200, 300, 400], "forward": {"rev-vdW-DF2_zero_point_change_to_the_top_eV": -0.04, "rev-vdW-DF2_prefactor_over_the_top_at_300_°C_per_s": "2.6e+12", "log10_rate_constant_per_s": {"rev-vdW-DF2": [-4.2, -1.3, 0.8], "r²SCAN+rVV10": [-5.9, -2.6, -0.4], "optB88-vdW": [-4.1, -1.2, 0.8], "RPBE": [-4.5, -1.6, 0.6], "range": [1.8, 1.4, 1.2], "range_without_RPBE": [1.8, 1.4, 1.2]}}, "backward": {"rev-vdW-DF2_zero_point_change_to_the_top_eV": -0.03, "rev-vdW-DF2_prefactor_over_the_top_at_300_°C_per_s": "2.3e+13", "log10_rate_constant_per_s": {"rev-vdW-DF2": [-0.8, 1.7, 3.5], "r²SCAN+rVV10": [-2.7, 0.1, 2.1], "optB88-vdW": [-1.3, 1.3, 3.2], "RPBE": [0.1, 2.4, 4.1], "range": [2.8, 2.3, 2.0], "range_without_RPBE": [1.9, 1.6, 1.4]}}}, "in_rev-vdW-DF2": {"apart": {"SiCH3*": "Si to 2 Si and 2 Ta", "CH3*": "C to 1 Si and 1 Ta; H to 1 Ta", "Si*": "Si to 3 Si and 1 Ta"}, "along_the_path": {"before": {"eV_against_the_top_on_the_structures_mesh": -1.52, "parting_C1–Si5_Å": 1.89, "bonded": "Si to 2 Si and 2 Ta"}, "top": {"eV_against_the_top_on_the_structures_mesh": 0.0, "parting_C1–Si5_Å": 2.27, "bonded": "C to 1 Si; Si to 1 Si and 2 Ta"}, "after": {"eV_against_the_top_on_the_structures_mesh": -1.02, "parting_C1–Si5_Å": 3.64, "bonded": "C to 1 Si and 1 Ta; H to 1 Ta; Si to 3 Si and 2 Ta"}}, "at_the_top": {"bonds_to_the_slab_Å": {"C1–Si(s)": [2.2], "Si5–Si(s)": [2.34], "Si5–Ta(s)": [2.61, 2.63]}, "own_bonds_Å": {"C1–H2": 1.1, "C1–H3": 1.1, "C1–H4": 1.1, "C1–Si5": 2.27}, "bader_charge_e": -0.44, "bader_charges_e": {"C1": -0.58, "H2": 0.04, "H3": 0.04, "H4": 0.04, "Si5": 0.02}, "work_function_eV": {"clean": 4.94, "with_it": 4.59}, "d_band_centre_of_the_bonded_atoms_when_clean_eV": 0.62, "largest_move_of_a_slab_atom_Å": 0.13, "wavenumbers_cm-1": "294i 81 153 162 219 286 361 596 726 1183 1369 1388 2905 2967 3030", "structure_Å": "C1 0.00 0.00 2.28; H2 0.95 -0.49 2.52; H3 0.09 1.09 2.33; H4 -0.70 -0.29 3.08; Si5 -1.62 -0.98 1.03; Si(s) 0.36 -0.14 0.11; Ta(s) -2.03 0.39 -1.18; Ta(s) -0.61 -2.57 -0.78"}}, "run_times": ["a search for a fragment's poses with the learned potential PET-MAD (92 atoms): 152 s on 16 vCPUs (AMD EPYC).", "a search for a step's saddles with the learned potential PET-MAD (92 atoms): 960 s on 16 vCPUs (AMD EPYC).", "rev-vdW-DF2 search for a saddle and its ends in our DFT code, with the learned potential PET-MAD choosing the steps, 2 runs (92 atoms): 884 to 1,251 s each on 16 vCPUs (AMD EPYC).", "rev-vdW-DF2 relaxation of a slab in our DFT code (87 atoms): 36 s on 16 vCPUs (AMD EPYC).", "rev-vdW-DF2 single point on a slab in our DFT code, with a search for lower electronic states, 3 runs (87 to 92 atoms): 24 to 328 s each on 16 vCPUs (AMD EPYC).", "r²SCAN+rVV10 single point on a slab in our DFT code, with a search for lower electronic states, 2 runs (87 to 92 atoms): 135 to 252 s each on 16 vCPUs (AMD EPYC, Intel Xeon).", "optB88-vdW single point on a slab in our DFT code, with a search for lower electronic states, 2 runs (87 to 92 atoms): 43 to 68 s each on 16 vCPUs (AMD EPYC).", "RPBE single point on a slab in our DFT code, with a search for lower electronic states, 2 runs (87 to 92 atoms): 48 to 60 s each on 16 vCPUs (AMD EPYC).", "searches for saddles and their ends with a learned potential, and not DFT (92 atoms): 44 s on one shared H100.", "rev-vdW-DF2 force constants of an adsorbate by finite differences in our DFT code (92 atoms): 2,147 s on 16 vCPUs (Intel Xeon)."]}